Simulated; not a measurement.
{"formula": "IrSbS", "space_group": "Pca2_1", "property": "lattice thermal conductivity", "of": {"temperature_K": 600}, "method": {"name": "the phonons' Boltzmann equation with three-phonon, four-phonon and isotope scattering, and wave-like tunnelling between branches, on forces from r²SCAN", "program": "The DFT code, phono3py 4.13 and FourPhonon 1.3, with our own scripts for the force constants", "known_error": "In our test of r²SCAN near 300 K on 44 crystals that are bonded in three dimensions, it lay typically 13% above single crystals' measured values and 50% above polycrystals', and one in ten was off by a factor of 2."}, "notes": ["The crystal is taken as perfectly ordered, and any mixing of its elements on one kind of site, as in a solid solution, would usually lower the conductivity, and greatly if their masses differ widely.", "The conductivity is a mean over directions, for the perfect lattice as it is at 0 K, whether or not that survives to this temperature.", "The force constants were fitted to the forces in 118 randomly displaced supercells, with Born charges found by perturbation theory with r²SCAN.", "The strongest bonds set the cubic forces' share, which says little of a loosely held atom.", "The carriers' medians are weighted by the heat that each mode carries, and that of the free path needn't be the product of the other two. These medians follow whichever modes still carry the heat, so more scattering can raise them.", "Branches are counted from the lowest at each wavevector.", "The phonons' mesh has 729 wavevectors, and a listed mode's share of the heat is that of all its equivalent wavevectors together. The modes nearest Γ also stand for the longer waves that the mesh misses, so their shares, and those of the lowest frequencies, depend on the mesh.", "Tunnelling between branches is in the conductivity, and is left out of the shares of the heat and of the medians.", "The grains' walls are taken to scatter every phonon. The values by axis within one grain have the bulk crystal's tunnelling.", "Wavevectors q are in the reciprocal axes of the conventional cell.", "The values leave out spin–orbit coupling.", "The remaining notes are on the crystal's structure and ground state.", "The gap in r²SCAN is typically 20 to 30% too narrow, by our tests."], "structure": {"cell": {"a": 6.079, "b": 6.066, "c": 6.079}, "sites": [["Ir", "4a", 0.0093, 0.2347, 0], ["Sb", "4a", 0.1194, 0.6344, 0.1166], ["S", "4a", 0.118, 0.1266, 0.3795]], "relaxed_in": "r²SCAN", "starting_structure": "a calculated one from the Materials Project"}, "values": {"conductivity_W_per_m_K": 9.8, "conductivity_by_axis_W_per_m_K": {"a": 10, "b": 9.0, "c": 10}, "isotopically_pure_conductivity_W_per_m_K": 9.9, "conductivity_in_100_nm_grains_W_per_m_K": 6.0, "conductivity_by_axis_within_one_100_nm_grain_W_per_m_K": {"a": 6.0, "b": 5.2, "c": 6.6}, "frequency_below_which_heat_is_carried_in_100_nm_grains_cm-1": {"50%": 81, "90%": 125}, "percent_of_heat_by_the_lowest_three_branches_in_100_nm_grains": 72, "lattice_thermal_diffusivity_mm2_per_s": 4.6, "isochoric_heat_capacity_MJ_per_m3_K": 2.16, "heat_carriers": {"median_free_path_nm": 53, "median_speed_km_per_s": 2.7, "median_lifetime_ps": 20, "percent_of_heat_capacity_that_carries_half_the_heat": 1.8}, "frequency_below_which_heat_is_carried_cm-1": {"50%": 70, "90%": 114}, "percent_of_heat_by_frequency_cm-1": {"0 to 40": 16, "40 to 60": 24, "60 to 80": 21, "80 to 100": 22, "100 to 120": 9, "120 to 140": 4, "over 140": 4}, "percent_of_heat_by_branch": {"1": 28, "2": 26, "3": 27, "4": 6, "5": 3, "6": 1, "7 to 36": 9}, "modes_that_carry_the_most_heat": [{"branch": 3, "at": "q = (1/9, 1/9, 1/9)", "equivalent_wavevectors": 8, "frequency_cm-1": 52, "speed_km_per_s": 4.7, "lifetime_ps": 42, "percent_of_heat": 2.7}, {"branch": 3, "at": "q = (1/9, 1/9, 0)", "equivalent_wavevectors": 4, "frequency_cm-1": 44, "speed_km_per_s": 4.9, "lifetime_ps": 50, "percent_of_heat": 2.0}, {"branch": 3, "at": "q = (0, 1/9, 1/9)", "equivalent_wavevectors": 4, "frequency_cm-1": 44, "speed_km_per_s": 4.9, "lifetime_ps": 48, "percent_of_heat": 1.9}, {"branch": 3, "at": "q = (1/9, 0, 1/9)", "equivalent_wavevectors": 4, "frequency_cm-1": 44, "speed_km_per_s": 4.8, "lifetime_ps": 49, "percent_of_heat": 1.9}, {"branch": 3, "at": "q = (0, 0, 1/9)", "equivalent_wavevectors": 2, "frequency_cm-1": 33, "speed_km_per_s": 5.3, "lifetime_ps": 54, "percent_of_heat": 1.5}, {"branch": 3, "at": "q = (1/9, 0, 0)", "equivalent_wavevectors": 2, "frequency_cm-1": 34, "speed_km_per_s": 5.4, "lifetime_ps": 44, "percent_of_heat": 1.2}, {"branch": 3, "at": "q = (0, 1/9, 0)", "equivalent_wavevectors": 2, "frequency_cm-1": 34, "speed_km_per_s": 5.4, "lifetime_ps": 42, "percent_of_heat": 1.2}, {"branch": 3, "at": "q = (1/9, 2/9, 1/9)", "equivalent_wavevectors": 8, "frequency_cm-1": 74, "speed_km_per_s": 4.2, "lifetime_ps": 26, "percent_of_heat": 1.1}], "heat_capacity_weighted_anharmonic_linewidth_percent_of_frequency": 0.59, "cubic_forces_at_classical_thermal_displacements_percent_of_harmonic": 16, "four_phonon_percent_of_heat_carrying_phonons_scattering": 6, "tunnelling_percent_of_conductivity": 1}, "ground_state": {"method": "r²SCAN", "program": "dft", "energy_above_hull_meV_per_atom": 0, "magnetic_order": "none"}, "notes_on_the_results": {"notes": ["The conductivity would be 7% higher without four-phonon scattering, and unchanged in the relaxation-time approximation.", "Our own correction for the longest sound waves, which phono3py's mesh samples poorly, gives 8% of the conductivity.", "By the fitted force constants, the lowest optical mode at Γ is 109 cm⁻¹, moving the atoms mostly along c, with 61% of its kinetic energy on Ir and 36% on Sb; and the lowest mode of the waves that double the cell, at q = (0, 1/2, 0), is 68 cm⁻¹, moving the atoms mostly along a, with 51% of its kinetic energy on Ir and 46% on Sb.", "A separate calculation of its harmonic spectrum, by frozen waves, found no imaginary mode at its own wavevectors."]}, "run_times": {"this_property": ["Drawing of randomly displaced supercells: 2 s on 4 vCPUs (AMD EPYC).", "r²SCAN single point, 96 runs: from 9 s (48 atoms, 2×2×2 k-mesh) to 37 s (60 atoms, 18 k-points) on 16 vCPUs, summing to 26 min.", "r²SCAN single point, 26 runs: from 22 s (36 atoms, 2×2×2 k-mesh) to 44 s (48 atoms, 6 k-points) on 4 vCPUs (AMD EPYC), summing to 14 min.", "r²SCAN DFPT permittivity and Born charges with their ground state (12 atoms, 96 k-points, further k-points of its own for the field's response): 48 s on 16 vCPUs (AMD EPYC).", "phono3py and FourPhonon, phonon Boltzmann transport with three-phonon scattering and randomly sampled four-phonon processes, after a fit of force constants to given forces (12 atoms, 729 three-phonon q-points): 3.8 min on 16 vCPUs (AMD EPYC).", "Together these used 9.0 vCPU-hours."]}}